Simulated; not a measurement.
{"material": "amorphous Er₂Ti₂O₇ on 4H-SiC", "family": "amorphous insulators on GaN and silicon carbide", "design": {"channel": "4H-SiC", "host": "Ti", "guest": "Er", "share": 0.5, "nitrogen": 0}, "what": "one periodic stack of amorphous Er₂Ti₂O₇ and 4H-SiC(0001), with two interfaces", "formula": "Er18Ti18C120H24O75Si120", "method": "Quenched from the melt with the learned potential PET-MAD, and partly relaxed in r²SCAN (our DFT code) with the channel's inner planes held. The barriers use this stack's line-up, HSE06 edges for the channel, and dielectric-dependent PBE0 edges for the vibrating glass. The channel is two mirrored halves, whose backs are capped with hydrogen and face each other across a gap.", "check_against_measurements": {"summary": "Barriers for holes were compared with 18 photoemission values from three groups, mostly of simple oxides on GaN. A change of insulator within one group's values was 0.63 eV off, against 1.03 eV for predicting no change, but among the metal oxides alone it was hardly better than predicting no change. Barriers for electrons failed the same check (1.6 eV off, no better than no change), and oxynitrides, the interface's own dipole and the other properties are unchecked.", "properties": {"barrier for holes": {"bar": "missed, with an error in a change of 0.63 eV, where 0.5 was allowed and predicting no change gives 1.03", "least_change_taken_as_resolved": "0.65 eV"}}, "failed": {"barrier for electrons": "an error in a change of 1.63 eV, against a bar of 0.50 and 1.60 for predicting no change"}}, "known_limit": "Against 12 measured cases on GaN and SiC, ten of this method's conduction edges were within about 0.8 eV, as often high as low. MgO's was about 3 eV too low, and that of an oxide of Al and Ti 1.5 eV too high. So a change in the barrier for electrons between insulators was no better than predicting none. Where our DFT code holds a lanthanide's 4f shell in the core, it uses pslibrary's PAW files with an added f projector. That projector was set by agreement with VASP, so a repeat in VASP isn't wholly independent.", "caveats": ["The learned potential treated Er as Y. DFT has Er with its 4f shell in the core, so the edges leave out any 4f levels.", "By our own rule, a cell is partly crystallised if its cations' strongest Bragg peak is over half a perfect crystal's. Glassy ones have 0.15 to 0.4 of it, and some lie between.", "The hybrid's gaps of these glasses can miss those of real films by about 2 eV either way. Silica's is 9.9 eV against a measured 8.9 (Afanas'ev and Stesmans, 2000), and MgO's barriers on GaN are 2.3 eV for holes and 0.1 for electrons, against a measured 1.2 and 2.8 (Supardan and colleagues, 2019)."], "quench_ps": 13.8, "partly_crystallised": false, "strongest_bragg_peak_of_the_cations": 0.301, "barriers_ev": {"electrons": 0.031, "holes": 2.196}, "r2scan_gap_at_one_k_point_ev": 1.74, "largest_force_left_ev_angstrom": 0.139, "structure_from_learned_potential": {"lattice_angstrom": [[9.228, 5.328, 0.0], [-9.228, 5.328, 0.0], [0.0, 0.0, 44.474]], "sites_fractional": [["Si", 0.0022, 0.5075, 0.6162], ["Si", 0.1667, 0.8398, 0.6169], ["Si", 0.9983, 0.0067, 0.6178], ["Si", 0.1689, 0.3363, 0.6168], ["Si", 0.3335, 0.6692, 0.618], ["Si", 0.3307, 0.1702, 0.6144], ["Si", 0.4979, 0.5008, 0.617], ["Si", 0.664, 0.8328, 0.6163], ["Si", 0.4988, 0.0036, 0.6164], ["Si", 0.6633, 0.3333, 0.6164], ["Si", 0.8295, 0.6622, 0.617], ["Si", 0.8348, 0.1718, 0.6167], ["C", 0.1693, 0.6736, 0.6027], ["C", 0.3324, 0.0032, 0.6019], ["C", 0.1637, 0.1687, 0.6017], ["C", 0.3332, 0.503, 0.6027], ["C", 0.4986, 0.8358, 0.6029], ["C", 0.4983, 0.336, 0.6018], ["C", 0.6651, 0.666, 0.6026], ["C", 0.8312, 0.0022, 0.6029], ["C", 0.6663, 0.1676, 0.6026], ["C", 0.8322, 0.4997, 0.6018], ["C", 0.9971, 0.8357, 0.6039], ["C", 0.0025, 0.3383, 0.6028], ["Si", 0.1674, 0.6681, 0.56], ["Si", 0.333, 0.0001, 0.5595], ["Si", 0.1657, 0.1669, 0.5595], ["Si", 0.3332, 0.5005, 0.56], ["Si", 0.4995, 0.8337, 0.56], ["Si", 0.4999, 0.3342, 0.5595], ["Si", 0.6663, 0.6661, 0.5599], ["Si", 0.833, 0.0003, 0.5601], ["Si", 0.6667, 0.1666, 0.5599], ["Si", 0.8331, 0.4999, 0.5597], ["Si", 0.9994, 0.8337, 0.5604], ["Si", 0.0006, 0.3343, 0.56], ["C", 0.1667, 0.5, 0.5455], ["C", 0.3333, 0.8333, 0.5455], ["C", 0.1667, 1.0, 0.5455], ["C", 0.3333, 0.3333, 0.5455], ["C", 0.5, 0.6667, 0.5455], ["C", 0.5, 0.1667, 0.5455], ["C", 0.6667, 0.5, 0.5455], ["C", 0.8333, 0.8333, 0.5455], ["C", 0.6667, 1.0, 0.5455], ["C", 0.8333, 0.3333, 0.5455], ["C", 0.0, 0.6667, 0.5455], ["C", 0.0, 0.1667, 0.5455], ["Si", 0.1667, 0.5, 0.503], ["Si", 0.3333, 0.8333, 0.503], ["Si", 0.1667, 1.0, 0.503], ["Si", 0.3333, 0.3333, 0.503], ["Si", 0.5, 0.6667, 0.503], ["Si", 0.5, 0.1667, 0.503], ["Si", 0.6667, 0.5, 0.503], ["Si", 0.8333, 0.8333, 0.503], ["Si", 0.6667, 1.0, 0.503], ["Si", 0.8333, 0.3333, 0.503], ["Si", 0.0, 0.6667, 0.503], ["Si", 0.0, 0.1667, 0.503], ["C", 0.1667, 0.6667, 0.4888], ["C", 0.3333, 0.0, 0.4888], ["C", 0.1667, 0.1667, 0.4888], ["C", 0.3333, 0.5, 0.4888], ["C", 0.5, 0.8333, 0.4888], ["C", 0.5, 0.3333, 0.4888], ["C", 0.6667, 0.6667, 0.4888], ["C", 0.8333, 0.0, 0.4888], ["C", 0.6667, 0.1667, 0.4888], ["C", 0.8333, 0.5, 0.4888], ["C", 0.0, 0.8333, 0.4888], ["C", 0.0, 0.3333, 0.4888], ["Si", 0.1667, 0.6667, 0.4463], ["Si", 0.3333, 0.0, 0.4463], ["Si", 0.1667, 0.1667, 0.4463], ["Si", 0.3333, 0.5, 0.4463], ["Si", 0.5, 0.8333, 0.4463], ["Si", 0.5, 0.3333, 0.4463], ["Si", 0.6667, 0.6667, 0.4463], ["Si", 0.8333, 0.0, 0.4463], ["Si", 0.6667, 0.1667, 0.4463], ["Si", 0.8333, 0.5, 0.4463], ["Si", 0.0, 0.8333, 0.4463], ["Si", 0.0, 0.3333, 0.4463], ["C", 1.0, 0.5, 0.4323], ["C", 0.1667, 0.8333, 0.4323], ["C", 0.0, 0.0, 0.4323], ["C", 0.1667, 0.3333, 0.4323], ["C", 0.3333, 0.6667, 0.4323], ["C", 0.3333, 0.1667, 0.4323], ["C", 0.5, 0.5, 0.4323], ["C", 0.6667, 0.8333, 0.4323], ["C", 0.5, 1.0, 0.4323], ["C", 0.6667, 0.3333, 0.4323], ["C", 0.8333, 0.6667, 0.4323], ["C", 0.8333, 0.1667, 0.4323], ["Si", 1.0, 0.5, 0.3897], ["Si", 0.1667, 0.8333, 0.3897], ["Si", 0.0, 0.0, 0.3897], ["Si", 0.1667, 0.3333, 0.3897], ["Si", 0.3333, 0.6667, 0.3897], ["Si", 0.3333, 0.1667, 0.3897], ["Si", 0.5, 0.5, 0.3897], ["Si", 0.6667, 0.8333, 0.3897], ["Si", 0.5, 1.0, 0.3897], ["Si", 0.6667, 0.3333, 0.3897], ["Si", 0.8333, 0.6667, 0.3897], ["Si", 0.8333, 0.1667, 0.3897], ["C", 0.1667, 0.6667, 0.3755], ["C", 0.3333, 0.0, 0.3755], ["C", 0.1667, 0.1667, 0.3755], ["C", 0.3333, 0.5, 0.3755], ["C", 0.5, 0.8333, 0.3755], ["C", 0.5, 0.3333, 0.3755], ["C", 0.6667, 0.6667, 0.3755], ["C", 0.8333, 0.0, 0.3755], ["C", 0.6667, 0.1667, 0.3755], ["C", 0.8333, 0.5, 0.3755], ["C", 0.0, 0.8333, 0.3755], ["C", 0.0, 0.3333, 0.3755], ["H", 0.1667, 0.6667, 0.3515], ["H", 0.3333, 0.0, 0.3515], ["H", 0.1667, 0.1667, 0.3515], ["H", 0.3333, 0.5, 0.3515], ["H", 0.5, 0.8333, 0.3515], ["H", 0.5, 0.3333, 0.3515], ["H", 0.6667, 0.6667, 0.3515], ["H", 0.8333, 0.0, 0.3515], ["H", 0.6667, 0.1667, 0.3515], ["H", 0.8333, 0.5, 0.3515], ["H", 0.0, 0.8333, 0.3515], ["H", 0.0, 0.3333, 0.3515], ["Si", 0.998, 0.4993, 0.0001], ["Si", 0.1684, 0.8414, 0.0004], ["Si", 0.9969, 0.9988, 0.0008], ["Si", 0.1589, 0.3313, 0.9987], ["Si", 0.3288, 0.6678, 0.9988], ["Si", 0.3247, 0.1682, 0.9982], ["Si", 0.497, 0.5009, 0.9981], ["Si", 0.6675, 0.8347, 0.9988], ["Si", 0.4978, 0.0038, 0.9996], ["Si", 0.6633, 0.3319, 0.0002], ["Si", 0.8308, 0.6683, 0.9998], ["Si", 0.829, 0.1673, 0.9998], ["C", 0.1634, 0.6691, 0.0137], ["C", 0.3335, 0.006, 0.0141], ["C", 0.1618, 0.1676, 0.0141], ["C", 0.3286, 0.4989, 0.0125], ["C", 0.4991, 0.8354, 0.0128], ["C", 0.4957, 0.333, 0.0129], ["C", 0.6642, 0.6672, 0.0137], ["C", 0.8313, 0.0017, 0.0138], ["C", 0.6644, 0.1671, 0.0145], ["C", 0.8308, 0.5005, 0.0134], ["C", 0.9975, 0.8332, 0.0145], ["C", 0.9959, 0.3331, 0.0141], ["Si", 0.1662, 0.6671, 0.0563], ["Si", 0.3337, 0.0015, 0.0564], ["Si", 0.1662, 0.1672, 0.0564], ["Si", 0.3325, 0.4996, 0.0557], ["Si", 0.5, 0.8336, 0.0559], ["Si", 0.4989, 0.333, 0.0559], ["Si", 0.666, 0.6667, 0.0562], ["Si", 0.8328, 0.0003, 0.0564], ["Si", 0.6662, 0.1666, 0.0567], ["Si", 0.8329, 0.5002, 0.0564], ["Si", 0.9995, 0.8331, 0.0567], ["Si", 0.9995, 0.3332, 0.0565], ["C", 0.1667, 0.5, 0.0706], ["C", 0.3333, 0.8333, 0.0706], ["C", 0.1667, 1.0, 0.0706], ["C", 0.3333, 0.3333, 0.0706], ["C", 0.5, 0.6667, 0.0706], ["C", 0.5, 0.1667, 0.0706], ["C", 0.6667, 0.5, 0.0706], ["C", 0.8333, 0.8333, 0.0706], ["C", 0.6667, 1.0, 0.0706], ["C", 0.8333, 0.3333, 0.0706], ["C", 0.0, 0.6667, 0.0706], ["C", 0.0, 0.1667, 0.0706], ["Si", 0.1667, 0.5, 0.1132], ["Si", 0.3333, 0.8333, 0.1132], ["Si", 0.1667, 1.0, 0.1132], ["Si", 0.3333, 0.3333, 0.1132], ["Si", 0.5, 0.6667, 0.1132], ["Si", 0.5, 0.1667, 0.1132], ["Si", 0.6667, 0.5, 0.1132], ["Si", 0.8333, 0.8333, 0.1132], ["Si", 0.6667, 1.0, 0.1132], ["Si", 0.8333, 0.3333, 0.1132], ["Si", 0.0, 0.6667, 0.1132], ["Si", 0.0, 0.1667, 0.1132], ["C", 0.1667, 0.6667, 0.1274], ["C", 0.3333, 0.0, 0.1274], ["C", 0.1667, 0.1667, 0.1274], ["C", 0.3333, 0.5, 0.1274], ["C", 0.5, 0.8333, 0.1274], ["C", 0.5, 0.3333, 0.1274], ["C", 0.6667, 0.6667, 0.1274], ["C", 0.8333, 0.0, 0.1274], ["C", 0.6667, 0.1667, 0.1274], ["C", 0.8333, 0.5, 0.1274], ["C", 0.0, 0.8333, 0.1274], ["C", 0.0, 0.3333, 0.1274], ["Si", 0.1667, 0.6667, 0.1699], ["Si", 0.3333, 0.0, 0.1699], ["Si", 0.1667, 0.1667, 0.1699], ["Si", 0.3333, 0.5, 0.1699], ["Si", 0.5, 0.8333, 0.1699], ["Si", 0.5, 0.3333, 0.1699], ["Si", 0.6667, 0.6667, 0.1699], ["Si", 0.8333, 0.0, 0.1699], ["Si", 0.6667, 0.1667, 0.1699], ["Si", 0.8333, 0.5, 0.1699], ["Si", 0.0, 0.8333, 0.1699], ["Si", 0.0, 0.3333, 0.1699], ["C", 1.0, 0.5, 0.1839], ["C", 0.1667, 0.8333, 0.1839], ["C", 0.0, 0.0, 0.1839], ["C", 0.1667, 0.3333, 0.1839], ["C", 0.3333, 0.6667, 0.1839], ["C", 0.3333, 0.1667, 0.1839], ["C", 0.5, 0.5, 0.1839], ["C", 0.6667, 0.8333, 0.1839], ["C", 0.5, 1.0, 0.1839], ["C", 0.6667, 0.3333, 0.1839], ["C", 0.8333, 0.6667, 0.1839], ["C", 0.8333, 0.1667, 0.1839], ["Si", 1.0, 0.5, 0.2265], ["Si", 0.1667, 0.8333, 0.2265], ["Si", 0.0, 0.0, 0.2265], ["Si", 0.1667, 0.3333, 0.2265], ["Si", 0.3333, 0.6667, 0.2265], ["Si", 0.3333, 0.1667, 0.2265], ["Si", 0.5, 0.5, 0.2265], ["Si", 0.6667, 0.8333, 0.2265], ["Si", 0.5, 1.0, 0.2265], ["Si", 0.6667, 0.3333, 0.2265], ["Si", 0.8333, 0.6667, 0.2265], ["Si", 0.8333, 0.1667, 0.2265], ["C", 0.1667, 0.6667, 0.2406], ["C", 0.3333, 0.0, 0.2406], ["C", 0.1667, 0.1667, 0.2406], ["C", 0.3333, 0.5, 0.2406], ["C", 0.5, 0.8333, 0.2406], ["C", 0.5, 0.3333, 0.2406], ["C", 0.6667, 0.6667, 0.2406], ["C", 0.8333, 0.0, 0.2406], ["C", 0.6667, 0.1667, 0.2406], ["C", 0.8333, 0.5, 0.2406], ["C", 0.0, 0.8333, 0.2406], ["C", 0.0, 0.3333, 0.2406], ["H", 0.1667, 0.6667, 0.2647], ["H", 0.3333, 0.0, 0.2647], ["H", 0.1667, 0.1667, 0.2647], ["H", 0.3333, 0.5, 0.2647], ["H", 0.5, 0.8333, 0.2647], ["H", 0.5, 0.3333, 0.2647], ["H", 0.6667, 0.6667, 0.2647], ["H", 0.8333, 0.0, 0.2647], ["H", 0.6667, 0.1667, 0.2647], ["H", 0.8333, 0.5, 0.2647], ["H", 0.0, 0.8333, 0.2647], ["H", 0.0, 0.3333, 0.2647], ["O", 0.289, 0.889, 0.7071], ["Ti", 0.811, 0.7947, 0.807], ["O", 0.8532, 0.1857, 0.6536], ["Ti", 0.5713, 0.6815, 0.6837], ["O", 0.0137, 0.2169, 0.8247], ["Er", 0.8189, 0.4496, 0.6839], ["O", 0.316, 0.7921, 0.8011], ["O", 0.9025, 0.114, 0.7147], ["O", 0.8979, 0.7015, 0.9075], ["O", 0.0703, 0.2625, 0.908], ["O", 0.3408, 0.0388, 0.7716], ["O", 0.0244, 0.9127, 0.73], ["Ti", 0.0292, 0.0699, 0.8012], ["O", 0.0659, 0.523, 0.9036], ["O", 0.3236, 0.1691, 0.6515], ["O", 0.9195, 0.9908, 0.913], ["Ti", 0.0095, 0.3696, 0.9292], ["Ti", 0.6046, 0.4821, 0.7978], ["O", 0.4434, 0.0892, 0.8571], ["O", 0.8257, 0.6483, 0.6539], ["O", 0.3228, 0.673, 0.9628], ["O", 0.7387, 0.7598, 0.7049], ["O", 0.8339, 0.6711, 0.9625], ["O", 0.275, 0.8168, 0.909], ["O", 0.773, 0.6066, 0.8226], ["Ti", 0.3388, 0.3239, 0.6831], ["O", 0.7818, 0.1025, 0.8618], ["O", 0.4828, 0.4016, 0.832], ["Er", 0.5363, 0.6225, 0.8654], ["O", 0.3813, 0.6018, 0.8981], ["O", 0.4877, 0.4968, 0.6545], ["O", 0.0086, 0.3902, 0.6994], ["O", 0.1835, 0.2631, 0.7079], ["O", 0.6632, 0.732, 0.9097], ["Er", 0.0496, 0.3398, 0.746], ["O", 0.6561, 0.3289, 0.6523], ["O", 0.0564, 0.6661, 0.7722], ["O", 0.131, 0.3109, 0.9618], ["Ti", 0.994, 0.2226, 0.6818], ["O", 0.8338, 0.9628, 0.7839], ["Er", 0.9517, 0.834, 0.6832], ["Ti", 0.8258, 0.8197, 0.9312], ["O", 0.7129, 0.3231, 0.854], ["O", 0.5819, 0.0227, 0.9084], ["O", 0.1225, 0.7444, 0.8421], ["O", 0.0109, 0.5282, 0.6526], ["Ti", 0.5476, 0.2964, 0.8672], ["O", 0.1518, 0.4747, 0.787], ["Ti", 0.6789, 0.1798, 0.9366], ["Ti", 0.4234, 0.5969, 0.7427], ["Ti", 0.4963, 0.8101, 0.8133], ["O", 0.5051, 0.0206, 0.9624], ["O", 0.5975, 0.042, 0.743], ["Ti", 0.9554, 0.7373, 0.7511], ["O", 0.5408, 0.2502, 0.9099], ["O", 0.6808, 0.8367, 0.962], ["O", 0.2962, 0.1636, 0.9615], ["Er", 0.9946, 0.0988, 0.8693], ["O", 0.1904, 0.1309, 0.8284], ["O", 0.1808, 0.8652, 0.9641], ["O", 0.0007, 0.4921, 0.9629], ["O", 0.6669, 0.3254, 0.9629], ["Er", 0.247, 0.6614, 0.8729], ["O", 0.9938, 0.9895, 0.9638], ["O", 0.2506, 0.5769, 0.7334], ["O", 0.8419, 0.2688, 0.7698], ["O", 0.6511, 0.8137, 0.6528], ["O", 0.1762, 0.3266, 0.6543], ["Er", 0.8276, 0.2479, 0.8205], ["O", 0.9971, 0.0205, 0.6548], ["Er", 0.1795, 0.644, 0.6885], ["O", 0.377, 0.182, 0.703], ["O", 0.3338, 0.5859, 0.8344], ["Er", 0.8829, 0.5802, 0.8608], ["Er", 0.4863, 0.781, 0.9297], ["O", 0.9793, 0.4784, 0.831], ["Ti", 0.1114, 0.1419, 0.9358], ["O", 0.4504, 0.4972, 0.7089], ["Er", 0.346, 0.0341, 0.9259], ["Er", 0.7264, 0.925, 0.7386], ["Ti", 0.3478, 0.0223, 0.6759], ["Er", 0.3777, 0.8729, 0.7517], ["O", 0.9629, 0.6544, 0.7127], ["O", 0.4954, 0.8304, 0.86], ["O", 0.8253, 0.3056, 0.914], ["Ti", 0.6659, 0.2329, 0.7549], ["O", 0.819, 0.1733, 0.9624], ["O", 0.4476, 0.4808, 0.7746], ["O", 0.6243, 0.3345, 0.7862], ["O", 0.633, 0.4913, 0.8814], ["O", 0.4827, 0.0104, 0.6538], ["O", 0.1744, 0.8608, 0.655], ["Er", 0.6455, 0.4825, 0.931], ["Ti", 0.1215, 0.611, 0.805], ["O", 0.9101, 0.9127, 0.838], ["O", 0.5934, 0.006, 0.8163], ["Er", 0.2248, 0.105, 0.7417], ["O", 0.333, 0.6659, 0.6548], ["O", 0.7755, 0.6758, 0.7679], ["Ti", 0.5892, 0.0255, 0.8649], ["O", 0.6209, 0.7305, 0.8192], ["O", 0.0408, 0.9013, 0.7897], ["O", 0.5054, 0.7606, 0.7128], ["O", 0.5095, 0.7664, 0.7692], ["Er", 0.267, 0.3793, 0.8117], ["O", 0.1367, 0.2094, 0.7716], ["Er", 0.2562, 0.9657, 0.8194], ["O", 0.1944, 0.0987, 0.9057], ["O", 0.5054, 0.5016, 0.9618], ["O", 0.6998, 0.3385, 0.7238], ["Er", 0.0652, 0.6893, 0.9342]]}, "structure_after_r2scan": {"lattice_angstrom": [[9.228, 5.328, 0.0], [-9.228, 5.328, 0.0], [0.0, 0.0, 44.474]], "sites_fractional": [["Si", 0.0042, 0.5048, 0.6163], ["Si", 0.1687, 0.8374, 0.6167], ["Si", 0.9998, 0.0034, 0.6181], ["Si", 0.1713, 0.3332, 0.617], ["Si", 0.3338, 0.6665, 0.6177], ["Si", 0.3331, 0.1673, 0.6147], ["Si", 0.4993, 0.4983, 0.6168], ["Si", 0.6652, 0.8297, 0.6166], ["Si", 0.5016, 0.0011, 0.6159], ["Si", 0.6657, 0.3323, 0.6168], ["Si", 0.8314, 0.6607, 0.6174], ["Si", 0.8366, 0.1694, 0.617], ["C", 0.1697, 0.6711, 0.6026], ["C", 0.3346, 0.0009, 0.6019], ["C", 0.1657, 0.1658, 0.602], ["C", 0.3344, 0.5007, 0.6027], ["C", 0.5003, 0.8333, 0.603], ["C", 0.5, 0.3335, 0.602], ["C", 0.667, 0.6642, 0.6026], ["C", 0.8325, 0.9998, 0.6034], ["C", 0.6687, 0.1667, 0.6028], ["C", 0.8343, 0.4985, 0.6022], ["C", 0.9989, 0.8338, 0.6041], ["C", 0.0042, 0.3359, 0.6032], ["Si", 0.1673, 0.6677, 0.5599], ["Si", 0.3333, 0.9998, 0.5594], ["Si", 0.166, 0.1664, 0.5596], ["Si", 0.3333, 0.4999, 0.56], ["Si", 0.4999, 0.8332, 0.56], ["Si", 0.5001, 0.3337, 0.5596], ["Si", 0.6666, 0.6657, 0.56], ["Si", 0.8331, 0.9998, 0.5602], ["Si", 0.6673, 0.1666, 0.5599], ["Si", 0.8334, 0.4997, 0.5599], ["Si", 0.9996, 0.8333, 0.5604], ["Si", 0.001, 0.3339, 0.5601], ["C", 0.1667, 0.5, 0.5455], ["C", 0.3333, 0.8333, 0.5455], ["C", 0.1667, 1.0, 0.5455], ["C", 0.3333, 0.3333, 0.5455], ["C", 0.5, 0.6667, 0.5455], ["C", 0.5, 0.1667, 0.5455], ["C", 0.6667, 0.5, 0.5455], ["C", 0.8333, 0.8333, 0.5455], ["C", 0.6667, 1.0, 0.5455], ["C", 0.8333, 0.3333, 0.5455], ["C", 0.0, 0.6667, 0.5455], ["C", 0.0, 0.1667, 0.5455], ["Si", 0.1667, 0.5, 0.503], ["Si", 0.3333, 0.8333, 0.503], ["Si", 0.1667, 1.0, 0.503], ["Si", 0.3333, 0.3333, 0.503], ["Si", 0.5, 0.6667, 0.503], ["Si", 0.5, 0.1667, 0.503], ["Si", 0.6667, 0.5, 0.503], ["Si", 0.8333, 0.8333, 0.503], ["Si", 0.6667, 1.0, 0.503], ["Si", 0.8333, 0.3333, 0.503], ["Si", 0.0, 0.6667, 0.503], ["Si", 0.0, 0.1667, 0.503], ["C", 0.1667, 0.6667, 0.4888], ["C", 0.3333, 0.0, 0.4888], ["C", 0.1667, 0.1667, 0.4888], ["C", 0.3333, 0.5, 0.4888], ["C", 0.5, 0.8333, 0.4888], ["C", 0.5, 0.3333, 0.4888], ["C", 0.6667, 0.6667, 0.4888], ["C", 0.8333, 0.0, 0.4888], ["C", 0.6667, 0.1667, 0.4888], ["C", 0.8333, 0.5, 0.4888], ["C", 0.0, 0.8333, 0.4888], ["C", 0.0, 0.3333, 0.4888], ["Si", 0.1667, 0.6667, 0.4463], ["Si", 0.3333, 0.0, 0.4463], ["Si", 0.1667, 0.1667, 0.4463], ["Si", 0.3333, 0.5, 0.4463], ["Si", 0.5, 0.8333, 0.4463], ["Si", 0.5, 0.3333, 0.4463], ["Si", 0.6667, 0.6667, 0.4463], ["Si", 0.8333, 0.0, 0.4463], ["Si", 0.6667, 0.1667, 0.4463], ["Si", 0.8333, 0.5, 0.4463], ["Si", 0.0, 0.8333, 0.4463], ["Si", 0.0, 0.3333, 0.4463], ["C", 1.0, 0.5, 0.4323], ["C", 0.1667, 0.8333, 0.4323], ["C", 0.0, 0.0, 0.4323], ["C", 0.1667, 0.3333, 0.4323], ["C", 0.3333, 0.6667, 0.4323], ["C", 0.3333, 0.1667, 0.4323], ["C", 0.5, 0.5, 0.4323], ["C", 0.6667, 0.8333, 0.4323], ["C", 0.5, 1.0, 0.4323], ["C", 0.6667, 0.3333, 0.4323], ["C", 0.8333, 0.6667, 0.4323], ["C", 0.8333, 0.1667, 0.4323], ["Si", 1.0, 0.5, 0.3897], ["Si", 0.1667, 0.8333, 0.3897], ["Si", 0.0, 0.0, 0.3897], ["Si", 0.1667, 0.3333, 0.3897], ["Si", 0.3333, 0.6667, 0.3897], ["Si", 0.3333, 0.1667, 0.3897], ["Si", 0.5, 0.5, 0.3897], ["Si", 0.6667, 0.8333, 0.3897], ["Si", 0.5, 1.0, 0.3897], ["Si", 0.6667, 0.3333, 0.3897], ["Si", 0.8333, 0.6667, 0.3897], ["Si", 0.8333, 0.1667, 0.3897], ["C", 0.1667, 0.6667, 0.3755], ["C", 0.3333, 0.0, 0.3755], ["C", 0.1667, 0.1667, 0.3755], ["C", 0.3333, 0.5, 0.3755], ["C", 0.5, 0.8333, 0.3755], ["C", 0.5, 0.3333, 0.3755], ["C", 0.6667, 0.6667, 0.3755], ["C", 0.8333, 0.0, 0.3755], ["C", 0.6667, 0.1667, 0.3755], ["C", 0.8333, 0.5, 0.3755], ["C", 0.0, 0.8333, 0.3755], ["C", 0.0, 0.3333, 0.3755], ["H", 0.1667, 0.6667, 0.3515], ["H", 0.3333, 0.0, 0.3515], ["H", 0.1667, 0.1667, 0.3515], ["H", 0.3333, 0.5, 0.3515], ["H", 0.5, 0.8333, 0.3515], ["H", 0.5, 0.3333, 0.3515], ["H", 0.6667, 0.6667, 0.3515], ["H", 0.8333, 0.0, 0.3515], ["H", 0.6667, 0.1667, 0.3515], ["H", 0.8333, 0.5, 0.3515], ["H", 0.0, 0.8333, 0.3515], ["H", 0.0, 0.3333, 0.3515], ["Si", 0.9995, 0.4965, 0.9999], ["Si", 0.1678, 0.8368, 0.9993], ["Si", 0.9985, 0.9991, 0.0018], ["Si", 0.1619, 0.3292, 0.9989], ["Si", 0.3282, 0.6644, 0.9993], ["Si", 0.3268, 0.1653, 0.9985], ["Si", 0.5017, 0.4996, 0.9972], ["Si", 0.6674, 0.8345, 0.0007], ["Si", 0.4997, 0.0015, 0.9993], ["Si", 0.6653, 0.3304, 0.9991], ["Si", 0.8339, 0.6682, 0.9996], ["Si", 0.8318, 0.1671, 0.9997], ["C", 0.1635, 0.6667, 0.0137], ["C", 0.3337, 0.0019, 0.0133], ["C", 0.1646, 0.1664, 0.0144], ["C", 0.332, 0.4975, 0.0121], ["C", 0.4986, 0.8331, 0.0131], ["C", 0.4979, 0.3312, 0.0124], ["C", 0.6668, 0.6669, 0.0135], ["C", 0.8323, 0.0012, 0.0143], ["C", 0.6658, 0.166, 0.0139], ["C", 0.8323, 0.4995, 0.0127], ["C", 0.9998, 0.8326, 0.0142], ["C", 0.9986, 0.3317, 0.0141], ["Si", 0.1659, 0.6666, 0.0562], ["Si", 0.3336, 0.0006, 0.0561], ["Si", 0.1667, 0.167, 0.0566], ["Si", 0.3331, 0.499, 0.0556], ["Si", 0.4997, 0.8333, 0.0562], ["Si", 0.4992, 0.3325, 0.0556], ["Si", 0.6665, 0.6664, 0.0562], ["Si", 0.833, 0.0005, 0.0568], ["Si", 0.6663, 0.1664, 0.0564], ["Si", 0.833, 0.5, 0.0561], ["Si", 0.9999, 0.8327, 0.0566], ["Si", 0.9999, 0.333, 0.0565], ["C", 0.1667, 0.5, 0.0706], ["C", 0.3333, 0.8333, 0.0706], ["C", 0.1667, 1.0, 0.0706], ["C", 0.3333, 0.3333, 0.0706], ["C", 0.5, 0.6667, 0.0706], ["C", 0.5, 0.1667, 0.0706], ["C", 0.6667, 0.5, 0.0706], ["C", 0.8333, 0.8333, 0.0706], ["C", 0.6667, 1.0, 0.0706], ["C", 0.8333, 0.3333, 0.0706], ["C", 0.0, 0.6667, 0.0706], ["C", 0.0, 0.1667, 0.0706], ["Si", 0.1667, 0.5, 0.1132], ["Si", 0.3333, 0.8333, 0.1132], ["Si", 0.1667, 1.0, 0.1132], ["Si", 0.3333, 0.3333, 0.1132], ["Si", 0.5, 0.6667, 0.1132], ["Si", 0.5, 0.1667, 0.1132], ["Si", 0.6667, 0.5, 0.1132], ["Si", 0.8333, 0.8333, 0.1132], ["Si", 0.6667, 1.0, 0.1132], ["Si", 0.8333, 0.3333, 0.1132], ["Si", 0.0, 0.6667, 0.1132], ["Si", 0.0, 0.1667, 0.1132], ["C", 0.1667, 0.6667, 0.1274], ["C", 0.3333, 0.0, 0.1274], ["C", 0.1667, 0.1667, 0.1274], ["C", 0.3333, 0.5, 0.1274], ["C", 0.5, 0.8333, 0.1274], ["C", 0.5, 0.3333, 0.1274], ["C", 0.6667, 0.6667, 0.1274], ["C", 0.8333, 0.0, 0.1274], ["C", 0.6667, 0.1667, 0.1274], ["C", 0.8333, 0.5, 0.1274], ["C", 0.0, 0.8333, 0.1274], ["C", 0.0, 0.3333, 0.1274], ["Si", 0.1667, 0.6667, 0.1699], ["Si", 0.3333, 0.0, 0.1699], ["Si", 0.1667, 0.1667, 0.1699], ["Si", 0.3333, 0.5, 0.1699], ["Si", 0.5, 0.8333, 0.1699], ["Si", 0.5, 0.3333, 0.1699], ["Si", 0.6667, 0.6667, 0.1699], ["Si", 0.8333, 0.0, 0.1699], ["Si", 0.6667, 0.1667, 0.1699], ["Si", 0.8333, 0.5, 0.1699], ["Si", 0.0, 0.8333, 0.1699], ["Si", 0.0, 0.3333, 0.1699], ["C", 1.0, 0.5, 0.1839], ["C", 0.1667, 0.8333, 0.1839], ["C", 0.0, 0.0, 0.1839], ["C", 0.1667, 0.3333, 0.1839], ["C", 0.3333, 0.6667, 0.1839], ["C", 0.3333, 0.1667, 0.1839], ["C", 0.5, 0.5, 0.1839], ["C", 0.6667, 0.8333, 0.1839], ["C", 0.5, 1.0, 0.1839], ["C", 0.6667, 0.3333, 0.1839], ["C", 0.8333, 0.6667, 0.1839], ["C", 0.8333, 0.1667, 0.1839], ["Si", 1.0, 0.5, 0.2265], ["Si", 0.1667, 0.8333, 0.2265], ["Si", 0.0, 0.0, 0.2265], ["Si", 0.1667, 0.3333, 0.2265], ["Si", 0.3333, 0.6667, 0.2265], ["Si", 0.3333, 0.1667, 0.2265], ["Si", 0.5, 0.5, 0.2265], ["Si", 0.6667, 0.8333, 0.2265], ["Si", 0.5, 1.0, 0.2265], ["Si", 0.6667, 0.3333, 0.2265], ["Si", 0.8333, 0.6667, 0.2265], ["Si", 0.8333, 0.1667, 0.2265], ["C", 0.1667, 0.6667, 0.2406], ["C", 0.3333, 0.0, 0.2406], ["C", 0.1667, 0.1667, 0.2406], ["C", 0.3333, 0.5, 0.2406], ["C", 0.5, 0.8333, 0.2406], ["C", 0.5, 0.3333, 0.2406], ["C", 0.6667, 0.6667, 0.2406], ["C", 0.8333, 0.0, 0.2406], ["C", 0.6667, 0.1667, 0.2406], ["C", 0.8333, 0.5, 0.2406], ["C", 0.0, 0.8333, 0.2406], ["C", 0.0, 0.3333, 0.2406], ["H", 0.1667, 0.6667, 0.2647], ["H", 0.3333, 0.0, 0.2647], ["H", 0.1667, 0.1667, 0.2647], ["H", 0.3333, 0.5, 0.2647], ["H", 0.5, 0.8333, 0.2647], ["H", 0.5, 0.3333, 0.2647], ["H", 0.6667, 0.6667, 0.2647], ["H", 0.8333, 0.0, 0.2647], ["H", 0.6667, 0.1667, 0.2647], ["H", 0.8333, 0.5, 0.2647], ["H", 0.0, 0.8333, 0.2647], ["H", 0.0, 0.3333, 0.2647], ["O", 0.3056, 0.8678, 0.7062], ["Ti", 0.8251, 0.771, 0.8075], ["O", 0.8564, 0.1814, 0.6542], ["Ti", 0.5964, 0.6724, 0.6834], ["O", 0.0265, 0.19, 0.8248], ["Er", 0.8294, 0.4404, 0.6834], ["O", 0.34, 0.7692, 0.8004], ["O", 0.9206, 0.1009, 0.7146], ["O", 0.884, 0.5997, 0.9035], ["O", 0.066, 0.2335, 0.9087], ["O", 0.344, 0.0028, 0.7705], ["O", 0.0505, 0.9001, 0.7297], ["Ti", 0.0437, 0.0468, 0.8012], ["O", 0.0928, 0.501, 0.9057], ["O", 0.3301, 0.163, 0.652], ["O", 0.9329, 0.9586, 0.9122], ["Ti", 0.0118, 0.3468, 0.9314], ["Ti", 0.6208, 0.4513, 0.7962], ["O", 0.4583, 0.0658, 0.8554], ["O", 0.8288, 0.6483, 0.6545], ["O", 0.318, 0.6674, 0.9632], ["O", 0.7646, 0.7593, 0.7053], ["O", 0.8406, 0.6776, 0.9613], ["O", 0.2823, 0.8032, 0.9083], ["O", 0.7782, 0.5819, 0.8233], ["Ti", 0.3531, 0.3127, 0.6828], ["O", 0.7895, 0.0792, 0.8606], ["O", 0.4974, 0.3587, 0.8277], ["Er", 0.5417, 0.609, 0.8664], ["O", 0.4083, 0.6151, 0.8999], ["O", 0.4923, 0.4912, 0.6543], ["O", 0.0239, 0.3778, 0.6997], ["O", 0.2041, 0.2552, 0.7088], ["O", 0.6827, 0.7081, 0.9119], ["Er", 0.0754, 0.3214, 0.7448], ["O", 0.6626, 0.3307, 0.6528], ["O", 0.0832, 0.6472, 0.7699], ["O", 0.1365, 0.3037, 0.9618], ["Ti", 0.0004, 0.2082, 0.6806], ["O", 0.8487, 0.9345, 0.7828], ["Er", 0.9705, 0.8285, 0.683], ["Ti", 0.8154, 0.8222, 0.9383], ["O", 0.7255, 0.3128, 0.8536], ["O", 0.5973, 0.9952, 0.9082], ["O", 0.1387, 0.7127, 0.8402], ["O", 0.0143, 0.5219, 0.653], ["Ti", 0.5511, 0.2712, 0.8653], ["O", 0.1848, 0.4564, 0.7861], ["Ti", 0.6798, 0.1748, 0.9348], ["Ti", 0.4433, 0.5786, 0.7419], ["Ti", 0.5323, 0.8144, 0.81], ["O", 0.5068, 0.0115, 0.9617], ["O", 0.6118, 0.0202, 0.7418], ["Ti", 0.9778, 0.7217, 0.7508], ["O", 0.551, 0.2165, 0.9099], ["O", 0.678, 0.842, 0.9631], ["O", 0.2977, 0.1528, 0.9616], ["Er", 0.9946, 0.0741, 0.87], ["O", 0.2107, 0.1062, 0.8256], ["O", 0.1737, 0.8498, 0.9625], ["O", 0.0022, 0.4839, 0.9627], ["O", 0.6723, 0.3237, 0.9618], ["Er", 0.2601, 0.6396, 0.8735], ["O", 0.9904, 0.991, 0.9649], ["O", 0.2712, 0.56, 0.7322], ["O", 0.8703, 0.2421, 0.7693], ["O", 0.6542, 0.8068, 0.6533], ["O", 0.1812, 0.32, 0.6545], ["Er", 0.8395, 0.221, 0.8197], ["O", 0.9995, 0.0136, 0.6554], ["Er", 0.183, 0.6226, 0.6889], ["O", 0.3892, 0.166, 0.7031], ["O", 0.3305, 0.5205, 0.8424], ["Er", 0.9038, 0.5509, 0.8574], ["Er", 0.4838, 0.7747, 0.9324], ["O", 0.9897, 0.4492, 0.8263], ["Ti", 0.1206, 0.1293, 0.9357], ["O", 0.4791, 0.4845, 0.7092], ["Er", 0.3434, 0.0157, 0.9279], ["Er", 0.7449, 0.9127, 0.7379], ["Ti", 0.3546, 0.0069, 0.6763], ["Er", 0.3945, 0.8507, 0.7498], ["O", 0.9774, 0.6426, 0.7113], ["O", 0.5002, 0.8144, 0.8549], ["O", 0.8339, 0.2852, 0.9126], ["Ti", 0.6974, 0.2123, 0.7539], ["O", 0.8272, 0.1742, 0.9624], ["O", 0.4678, 0.4601, 0.7742], ["O", 0.653, 0.3095, 0.7845], ["O", 0.571, 0.4372, 0.8831], ["O", 0.4905, 0.0053, 0.6534], ["O", 0.1778, 0.8579, 0.6549], ["Er", 0.6612, 0.4816, 0.9286], ["Ti", 0.1419, 0.5858, 0.803], ["O", 0.9258, 0.8934, 0.838], ["O", 0.6241, 0.0044, 0.8102], ["Er", 0.2445, 0.0889, 0.7419], ["O", 0.3289, 0.6614, 0.6542], ["O", 0.799, 0.6521, 0.7678], ["Ti", 0.5962, 0.004, 0.8668], ["O", 0.6361, 0.7172, 0.8203], ["O", 0.0526, 0.8714, 0.7906], ["O", 0.5252, 0.7445, 0.7123], ["O", 0.5337, 0.7519, 0.7675], ["Er", 0.2856, 0.3498, 0.812], ["O", 0.1495, 0.1846, 0.771], ["Er", 0.2645, 0.9342, 0.8173], ["O", 0.2055, 0.0853, 0.9058], ["O", 0.5221, 0.5039, 0.9612], ["O", 0.73, 0.3179, 0.7227], ["Er", 0.0708, 0.6663, 0.932]]}, "definitions": "The barrier for holes is the channel's valence edge less the insulator's, and that for electrons is the insulator's conduction edge less the channel's. By our own rule, the glass's valence edge passes over one filled level for every 20 anions, which in oxides usually puts it 0.2 to 0.7 eV under the highest, and with nitrogen can put it further. Its conduction edge passes over up to as many empty levels that are spread over fewer than ten atoms.", "run_times": ["r²SCAN and HSE06 on the channel's crystal in our DFT code (8 atoms): 8 s on 16 vCPUs (Intel Xeon).", "melt, quench and vibrations of the glass with PET-MAD, 6 runs (99 atoms): 1,523 to 1,860 s each on 4 vCPUs (AMD EPYC).", "r²SCAN relaxation of the glass in our DFT code, 6 runs (99 atoms): 269 to 565 s each on 16 vCPUs (Intel Xeon).", "levels of the glass in our DFT code, once with HSE06 and twice with dielectric-dependent PBE0, 6 runs (99 atoms): 310 to 851 s each on 16 vCPUs (Intel Xeon).", "melt and quench of the insulator on the channel with PET-MAD, 10 runs (279 atoms): 729 to 2,580 s each on 16 vCPUs (AMD EPYC, Intel Xeon).", "r²SCAN relaxation of the stack in our DFT code, 10 runs (375 atoms): 301 to 792 s each on 16 vCPUs (Intel Xeon)."]}